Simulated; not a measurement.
{"formula": "GdAgGe", "space_group": "P-62m", "property": "relaxed structure and ground state", "method": {"name": "PBE", "program": "dft", "in_general": "The crystal is relaxed with density functional theory in a plane-wave PAW code, using PBE, a GGA functional, with spin. DFT starts from a learned potential's guess (PET-MAD or PET-OMat) where that lies near the starting structure, and from the starting structure too where the guess goes far. A few collinear magnetic orders are tried wherever a moment survives, and the relaxation keeps the starting symmetry unless such an order lowers it. All this is at 0 K, for perfectly ordered crystals, without zero-point energy, spin–orbit coupling, a Hubbard U or long-range dispersion forces."}, "structure": {"cell": {"a": 7.231, "c": 4.266}, "sites": [["Gd", "3f", 0.4159, 0, 0], ["Ag", "3g", 0.7499, 0, 0.5], ["Ge", "1a", 0, 0, 0], ["Ge", "2d", "1/3", "2/3", 0.5]], "relaxed_in": "PBE", "starting_structure": "a measured one from the Crystallography Open Database", "before_relaxation": {"space_group": "P-62m", "cell": {"a": 7.165, "c": 4.234}, "sites": [["Gd", "3f", 0.4167, 0, 0], ["Ag", "3g", 0.7513, 0, 0.5], ["Ge", "1a", 0, 0, 0], ["Ge", "2d", "1/3", "2/3", 0.5]]}}, "values": {"volume_Å3_per_atom": 21.46, "density_g_per_cm3": 8.71, "formation_energy_eV_per_atom": -0.655, "band_gap_eV": 0.0, "magnetic_order": "antiferromagnetic", "net_spin_moment_μB_per_formula_unit": 0.0, "largest_atomic_spin_moment_μB": 6.98}, "measured": ["Measured at an unlisted temperature: a = 7.165 Å and c = 4.234 Å (Gibson et al., Journal of Alloys and Compounds, 1996; COD 1509361). The relaxed volume is 2.6% larger. In the measured cell, the relaxed fractional coordinates put every atom within 0.01 Å of its measured place."], "notes_on_the_results": {"notes": ["Relaxed GdAgGe: space group P-62m, 9 atoms in the primitive cell, 21.46 Å³ per atom, 8.71 g/cm³", "Neighbours: Gd has 5 Ge (1 at 3.01 and 4 at 3.05 Å), 6 Ag (2 at 3.22 and 4 at 3.38 Å) and 4 Gd at 3.77 Å. Ag has 4 Ge (2 at 2.76 and 2 at 2.80 Å), 2 Ag at 3.13 Å and 6 Gd (2 at 3.22 and 4 at 3.38 Å). Ge1 has 6 Ag at 2.80 Å and 3 Gd at 3.01 Å. Ge2 has 3 Ag at 2.76 Å and 6 Gd at 3.05 Å.", "Formation energy: −0.655 eV per atom, from hcp Gd (space group P6_3/mmc, antiferromagnetic in PBE, unlike the real metal), fcc Ag (space group Fm-3m) and Ge (space group Fd-3m).", "Magnetism: undecided, since the lowest states are too close to rank with confidence. One has a net moment of 7.0 μB per formula unit, and the results here are for another, which is antiferromagnetic, with no net moment. Spins are opposed in 1/3 of the Gd–Gd pairs at 3.77 Å and in none at 4.27 Å. The spins form (100) layers 1.1 to 2.6 Å apart, three up and three down. The moments within atomic spheres, whose radii are about 0.4 of each atom's shortest bond and so grow with it, are Gd ±6.98, Ge2 ±0.02 μB.", "This is the lowest state found from nine collinear starts. On the structure relaxed from parallel spins, rougher runs with fewer k-points give the states these energies in meV per Gd, by the share of Gd–Gd pairs that are opposed: this order (1/3 at 3.77 Å, none at 4.27 Å and 2/3 at 5.21 Å), −1.7; parallel, 0; 2/3 at 3.77 Å, none at 4.27 Å and 2/3 at 5.21 Å, +1.4; 2/3 at 3.77 Å, none at 4.27 Å and none at 5.21 Å, +2.0. With the full k-points, and relaxed only where that promised a gain, this state lies 2.2 meV per Gd below parallel spins. Relaxing this order promised next to no gain, so its structure is the one to which the parallel start relaxed. The list leaves out further states, from +3.8 up.", "Band gap (PBE): none, as the valence and conduction bands overlap, by at least 0.19 eV. The density of states at the Fermi level, averaged over about 0.1 eV, is 0.11 per eV per atom."]}, "run_times": {"this_calculation": ["PBE single point, 8 runs (spin-polarised): from 10 s (9 atoms, 96 k-points) to 43 s (18 atoms, 100 k-points, light settings) on 4 vCPUs (AMD EPYC), summing to 3.0 min.", "PBE single point, 6 runs (18 atoms, spin-polarised): from 25 s (144 k-points, light settings) to 58 s (288 k-points) on 16 vCPUs (AMD EPYC), summing to 3.4 min.", "PBE relaxation (9 atoms, 225 k-points, spin-polarised, 5 steps): 24 s on 4 vCPUs (AMD EPYC).", "PBE single point with band energies, 3 runs (18 atoms, 288 k-points, spin-polarised): from 65 s (bands at 59 k-points) to 2.6 min (bands at 182 k-points) on 16 vCPUs, summing to 5.7 min.", "Together these used 2.6 vCPU-hours."]}}